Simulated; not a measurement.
{"formula": "Ni3CoSe4", "space_group": "P-43m", "property": "band gap", "method": {"name": "HSE06, without phonons or spin–orbit coupling", "program": "dft", "known_error": "In our tests HSE06 left no gap in two magnets that are measured to have one of about 1 eV or more."}, "notes": ["The calculation keeps the crystal's symmetry, so it could miss a gap that needs orbitals or charges to order, or atoms to pair.", "The remaining notes are on the crystal's structure and ground state.", "Without a U, r²SCAN can turn an insulating sulfide or selenide with moments into a metal, as r²SCAN did GaV₄S₈ in our tests, though most such metals had no gap in HSE06 either.", "r²SCAN can give a metal moments that are too large, or that the real one lacks, and can choose the wrong order."], "values": {"band_gap_eV": 0.0}, "structure": {"cell": {"a": 5.302}, "sites": [["Ni", "3c", 0, 0.5, 0.5], ["Co", "1b", 0.5, 0.5, 0.5], ["Se", "4e", 0.2463, 0.2463, 0.2463]], "relaxed_in": "r²SCAN", "starting_structure": "a calculated one from the Alexandria database"}, "ground_state": {"method": "r²SCAN", "program": "dft", "energy_above_hull_meV_per_atom": 49, "band_gap_eV": 0.0, "magnetic_order": "ferromagnetic"}, "notes_on_the_results": {"notes": ["Neither spin has a gap at the Fermi level in HSE06."]}, "run_times": {"this_property": ["HSE06 single point with band energies, 2 runs (8 atoms, 5×5×5 k-mesh, bands at 5 k-points, spin-polarised): 52 to 65 s each on 16 vCPUs.", "PBEsol+U single point, 4 runs (8 atoms, 3×3×3 k-mesh, spin-polarised): 6 to 9 s each on 4 vCPUs (AMD EPYC), summing to 31 s.", "PBEsol+U search for the lowest filling of the orbitals (8 atoms, 3×3×3 k-mesh, spin-polarised, light settings): 23 s on 4 vCPUs (AMD EPYC).", "Together these used 35 vCPU-minutes."]}}